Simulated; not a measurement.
{"material": "A free film of monoclinic (P2₁/c) HfO2 with (-111) faces, 5 layers of cations thick, at +3% biaxial strain, bare", "series": ["A free film of monoclinic (P2₁/c) HfO2 with (-111) faces, 5 layers of cations thick, bare. What changes is the strain.", "A free film of a compound in the phase monoclinic (P2₁/c) with (-111) faces, 5 layers of cations thick, at +3% biaxial strain, bare. What changes is the compound.", "A free film of HfO2 with faces that come from the fluorite cube's {111}, 5 layers of cations thick, at +3% biaxial strain, bare. What changes is the phase and its face."], "method": "Plane-wave PAW DFT in VASP 6.6.1, with static nuclei and a 600 eV cutoff, on a neutral periodic film of Hf20O40 with 14 Å of vacuum and a dipole correction. It was cut from the crystal's r²SCAN+rVV10 structure (indexed on a cell of 5.087, 5.183 and 5.249 Å at 90.0°, 99.3° and 90.0°), with a face of 6.894 × 7.480 Å at 63.7°. Energies are on a 1×2 k-mesh that is shifted off Γ. Levels are on a 2×2 one with Γ, which can miss a band's edge, and so are HSE06's energies, as differences from r²SCAN+rVV10's. One-shot HSE06 is HSE06's energy and levels on r²SCAN+rVV10's orbitals, without self-consistency. There is no vibrational energy, substrate or electrode. The learned potential PET-MAD, with an electrostatic term of ours, relaxed 265 arrangements of a face on 1 cut between the layers of cations, with the inside held, and then 10 whole films. It also relaxed 2 starts made from the forms that like films take at another thickness or strain, in a smaller cell or in a like compound. With steps from PET-MAD, r²SCAN+rVV10 relaxed 1 structure. No larger cell was searched, and no other phase unless this film or a like one fell into it. Every atom was free, with no symmetry. The other functionals' values are single points on that structure and on its crystal's. By our own marks, a film keeps its phase if at most a twentieth of its middle layers' bonds break, as few are new, and as vectors they lie within 0.42 Å of the crystal's on average. A bond that moves by over 1.2 Å counts as broken.", "known_errors": ["r²SCAN+rVV10's bare surface energies, as means over Wulff shapes, against 17 measured on oxides, nearly all by calorimetry on powders: 28% off on average (our mark is 25%), and 7 are too large in size; the changes between them are 79% off (mark 50%), and 37 of 49 go the right way. This missed our marks. The measurements disagree too: monoclinic ZrO2 has 3.45 J/m² by its heat of solution (Radha et al., 2009), and 1.93 by that of adsorbing water (Drazin and Castro, 2015).", "r²SCAN+rVV10's shifts of the outer atoms, against 18 from diffraction on TiO2, Al2O3, MgO and ZnO: 64% off on average (our mark is 40%), and 12 are too large in size; 16 of 18 have the right sign. This missed our marks.", "The crystals' ionisation energies in HSE06, one-shot or self-consistent, against 9 from photoemission on oxides and GaN: 7% off on average (our mark is 10%), and 3 are too large in size; the changes between them are 71% off (mark 50%), and 24 of 27 go the right way. This missed our marks.", "A search with twice the effort, from another seed, found a lower form, by over 0.02 J/m², in 0 of 40 bare films that keep their phase. The largest gain was 0.00 J/m², or 0% of their mean surface energy.", "The records give the forms so found, but a film with no such start may have missed as much.", "In PBEsol, Quantum ESPRESSO's energies for each area differ from VASP's by 1.1% on average, in 82 of our bare films.", "On average over the 348 of our bare HfO2 films that had both, one-shot HSE06 differs from self-consistent HSE06 by 0.3% in the energy for each area, +0.05 eV (+0.6%) in the ionisation energy and +0.13 eV (+2.5%) in the gap.", "Another code, our DFT code, with its own PAW files, puts the polar, antipolar and tetragonal crystals' r²SCAN+rVV10 energies over the monoclinic's within 2.1 meV per cation of VASP's, and within 3.5%."], "thickness_at_the_crystal's_density_nm": 1.54, "r²SCAN+rVV10_phase": "Of the 50 bonds that its middle has as cut, it has broken 0, and it has made 0 new. As vectors they lie 0.03 Å from the crystal's. The coordination there is 6.6. So it keeps its phase.", "energies": {"about": "The film's energy over that of its crystal under the same strain, for the area of its two faces, so it's their mean.", "surface_energy_J_per_m2": {"r²SCAN+rVV10": 1.607, "r²SCAN": 1.384, "PBEsol": 1.294, "LDA": 1.502, "one-shot HSE06": 1.266, "spread_as_percent_of_the_main_value": 21}, "the_compound's_usual_phase": "monoclinic (P2₁/c)", "the_film's_energy_over_that_phase's_crystal_meV_per_cation": {"r²SCAN+rVV10": 540.6, "r²SCAN": 462.3, "PBEsol": 446.6, "LDA": 547.9, "one-shot HSE06": 431.7}, "its_own_crystal's_part_of_that_meV_per_cation": {"r²SCAN+rVV10": 77.0, "r²SCAN": 63.1, "PBEsol": 73.2, "LDA": 114.7, "one-shot HSE06": 66.4}}, "r²SCAN+rVV10_stress": {"about": "The film's stress beyond its crystal's, as the mean of its two faces. It's positive where a face would shrink, and x is along the cell's first axis.", "surface_stress_N_per_m": {"xx": 4.42, "yy": 2.42, "xy": -0.01}, "the_crystal's_own_GPa": {"xx": 10.16, "yy": 12.26, "xy": 1.38}}, "levels_eV": {"the_top's_vacuum_over_the_bottom's": {"r²SCAN+rVV10": 0.0, "r²SCAN": 0.0, "PBEsol": 0.0, "LDA": 0.0}, "about_the_edges": "Against the vacuum beside each face. The film's own edges are its last filled and first empty levels, wherever in the film they lie. The crystal's edges are those of the bulk, placed by the mean potential at the middle layers' cations, so they leave out surface states and confinement.", "the_film's_own_edges": {"r²SCAN+rVV10": {"top": {"ionisation_energy": 6.72, "electron_affinity": 2.42}, "bottom": {"ionisation_energy": 6.72, "electron_affinity": 2.42}, "gap": 4.3}, "one-shot HSE06": {"top": {"ionisation_energy": 7.46, "electron_affinity": 1.94}, "bottom": {"ionisation_energy": 7.46, "electron_affinity": 1.94}, "gap": 5.51}}, "the_crystal's_edges": {"r²SCAN+rVV10": {"top": {"ionisation_energy": 7.1, "electron_affinity": 2.47}, "bottom": {"ionisation_energy": 7.1, "electron_affinity": 2.47}, "gap": 4.63}, "one-shot HSE06": {"top": {"ionisation_energy": 7.83, "electron_affinity": 1.99}, "bottom": {"ionisation_energy": 7.83, "electron_affinity": 1.99}, "gap": 5.83}}}, "r²SCAN+rVV10_structure": {"about": "Coordinations are Hoppe's effective ones, with their weighted bond lengths. An anion's charge is Bader's, with its hydrogens'. A face's anions are those down to 1.2 Å under its outer layer of cations.", "space_group_within_0.05_A": "P-1", "its_cut_leaves_two_like_faces": true, "the_crystal": {"coordination": 6.6, "bond_A": 2.14, "bader_charge_e": 2.66, "anions": ["4 O on 3 cations at 2.09 Å, -1.31 e", "4 O on 4 cations at 2.22 Å, -1.36 e"]}, "layers_of_cations_from_the_top": {"coordination": [5.6, 6.6, 6.6, 6.6, 5.6], "bond_A": [2.126, 2.141, 2.14, 2.141, 2.126], "bader_charge_e": [2.63, 2.67, 2.66, 2.67, 2.63]}, "spacings_between_them_A": [3.083, 3.07, 3.071, 3.083], "their_changes_from_the_crystal's_percent": [0.3, -0.1, -0.1, 0.3], "each_face's_anions_and_any_foreign_ones_inside": {"top": ["1 O on 2 cations at 1.98 Å, -1.22 e", "4 O on 3 cations at 2.18 Å, -1.34 e", "2 O on 4 cations at 2.22 Å, -1.35 e"], "bottom": ["1 O on 2 cations at 1.98 Å, -1.22 e", "4 O on 3 cations at 2.18 Å, -1.34 e", "2 O on 4 cations at 2.22 Å, -1.35 e"]}, "cell_A": [[6.894, 0.0, 0.0], [3.318, 6.704, 0.0], [0.0, 0.0, 28.7]], "fractional_positions": {"O": "0.8114 0.1800 0.7565; 0.1915 0.3143 0.7392; 0.7357 0.8163 0.7358; 0.4289 0.4860 0.7227; 0.1676 0.8500 0.7180; 0.8327 0.4930 0.6897; 0.3960 0.0158 0.6849; 0.7542 0.1404 0.6715; 0.1209 0.5727 0.6496; 0.4880 0.6820 0.6359; 0.0500 0.1956 0.6299; 0.7302 0.8447 0.6112; 0.4563 0.2261 0.6018; 0.1340 0.8695 0.5839; 0.6963 0.3915 0.5792; 0.0687 0.5019 0.5661; 0.4228 0.9360 0.5417; 0.7890 0.0539 0.5275; 0.3558 0.5681 0.5228; 0.0298 0.2176 0.5043; 0.7603 0.5943 0.4957; 0.4343 0.2438 0.4773; 0.0011 0.7580 0.4725; 0.3674 0.8759 0.4583; 0.7214 0.3101 0.4339; 0.0937 0.4205 0.4208; 0.6561 0.9425 0.4161; 0.3337 0.5858 0.3981; 0.0598 0.9672 0.3888; 0.7400 0.6164 0.3701; 0.3021 0.1299 0.3641; 0.6692 0.2392 0.3504; 0.0357 0.6717 0.3285; 0.3941 0.7961 0.3151; 0.9574 0.3190 0.3103; 0.6224 0.9621 0.2820; 0.3611 0.3260 0.2773; 0.0543 0.9957 0.2642; 0.5986 0.4977 0.2608; 0.9787 0.6320 0.2435", "Hf": "0.5620 0.1699 0.7252; 0.0742 0.6094 0.7172; 0.0262 0.1634 0.7081; 0.5149 0.7157 0.7072; 0.8518 0.5361 0.6183; 0.3715 0.9949 0.6114; 0.8118 0.0809 0.6031; 0.3374 0.5313 0.5952; 0.1534 0.9110 0.5110; 0.6784 0.3581 0.5032; 0.1116 0.4538 0.4968; 0.6367 0.9009 0.4890; 0.4526 0.2806 0.4048; 0.9782 0.7311 0.3969; 0.4185 0.8170 0.3886; 0.9383 0.2759 0.3817; 0.2751 0.0963 0.2928; 0.7638 0.6486 0.2919; 0.7159 0.2025 0.2828; 0.2281 0.6420 0.2748"}}, "run_times": ["a crystal's r²SCAN+rVV10 relaxation in VASP, with steps from PET-MAD (12 atoms): 473 s on 16 vCPUs (AMD EPYC).", "a crystal's r²SCAN+rVV10 relaxation in VASP, with steps from PET-MAD (12 atoms): 796 s on 8 vCPUs (AMD EPYC).", "a search of the faces with the learned potential PET-MAD, 2 runs (60 atoms): 193 to 223 s each on 16 vCPUs (AMD EPYC, Intel Xeon).", "a film's r²SCAN+rVV10 relaxation in VASP, with steps from PET-MAD (60 atoms): 737 s on 16 vCPUs (AMD EPYC).", "relaxations with the learned potential PET-MAD (60 atoms): 39 s on 8 vCPUs (AMD EPYC).", "a film's single points in VASP, in r²SCAN+rVV10, r²SCAN, PBEsol and the LDA, with Bader's charges by critic2 (60 atoms): 937 s on 16 vCPUs (Intel Xeon).", "a film's one-shot HSE06 single point in VASP, after one in r²SCAN+rVV10 (60 atoms): 1,158 s on 16 vCPUs (Intel Xeon).", "a crystal's single points in VASP, in r²SCAN+rVV10, r²SCAN, PBEsol and the LDA, with Bader's charges by critic2, 2 runs (12 atoms): 213 to 278 s each on 8 vCPUs (AMD EPYC).", "a crystal's one-shot HSE06 single point in VASP, after one in r²SCAN+rVV10, 3 runs (12 atoms): 135 to 283 s each on 8 vCPUs (AMD EPYC).", "a crystal's single points in VASP, in r²SCAN+rVV10, r²SCAN, PBEsol and the LDA, with Bader's charges by critic2 (12 atoms): 176 s on 16 vCPUs (AMD EPYC)."]}